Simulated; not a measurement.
{"property": "formation energy and charge levels of a defect in a 2D semiconductor or insulator", "host": "monolayer PtS₂ (1T)", "formula": "PtS2", "defect": "an interstitial of Pt inside the layer", "symbol": "Pt_i", "series": ["Interstitials in monolayer PtS₂, with what is put in changing", "Monolayers with Pt as an interstitial, with the host changing"], "method": "Plane-wave PAW DFT in our DFT code, on a free-standing monolayer that repeats only in its plane, with no symmetry and no vibrations. r²SCAN+rVV10 made 96 rough relaxations in a cell of 36 sites at one k-point, from different sites, remade bonds, random moves and net spins, and from the lowest neutral shapes among 120 relaxations in the learned potential PET-MAD and in another. r²SCAN+rVV10 relaxed the lowest few at each charge in the main cell of 75 sites at Γ, and HSE06, which has no dispersion here, relaxed the lowest few of those, and each charge's shape at the next. r²SCAN+rVV10 also tried HSE06's lowest. rev-vdW-DF2 relaxed only r²SCAN+rVV10's lowest, or failing that HSE06's. Each of these three functionals has its own lattice, which is held. Forces were brought under 0.025 eV/Å. The charges from −2 to +2 were tried. The screened hybrid is a single point on HSE06's structure. It is r²SCAN with a share of exact exchange that follows the sheet's calculated screening, from 7% at short range to 100% at long range. Spin–orbit coupling is only in the values that name it, which are single points with any moment along the normal. Each listed charge's lowest state in the main cell was tested by our DFT code's search for lower electronic states. A charged cell is corrected to a lone defect by our own form of the dielectric-slab correction (after Komsa and others, Phys. Rev. X 4, 031044), with r²SCAN+rVV10's static polarisabilities and the far atoms' potentials.", "lab_check_and_known_error": "This kind missed its lab check for levels, sites and ionisation energies, and passed it for the type of doping. The levels were measured by tunnelling in Mo and W dichalcogenides on substrates, while these sheets are free, and are themselves uncertain by 0.1 to 0.35 eV. With spin–orbit shifts added, HSE06's one-electron levels missed 21 measured depths by 0.30 eV on average (14% of the gap, against a mark of 10%), mostly by being shallower, and ordered 87% of clearly different pairs rightly. Its charge transition levels missed 12 by 0.29 eV (15%), the screened hybrid's by 0.27 (14%), and both ordered only 55% rightly. HSE06 had the measured type of doping in 24 of 26 cases, and the site, shape or spin in 10 of 14, some of them measured on thicker crystals, and two hosts' ionisation energies missed by 3% on average. Before doubtful measurements were set aside those were 25 of 29, 10 of 15 and, for three hosts, 6%. No formation energy was checked against a measurement. In r²SCAN+rVV10, and mostly in Mo and W dichalcogenides, a cell about twice as large moved formation energies and levels by 0.02 eV on average (under 1% of the mean energy or gap), though a shallow carrier's can move by 0.2. In that functional VASP repeated 49 formation energies to 0.02 eV on average (0.7% of their mean size), and 99 levels to under 0.01 eV (0.3% of the gap). In 59 cases from across this kind, a search with three times the starts found an HSE06 state that was over 0.1 eV lower (4% of a typical gap) at 10 of 195 charges, by up to 0.85 eV, though at none in a Mo or W dichalcogenide.", "definitions": "A defect counts as named while its guests stay near their sites and no other atom leaves its own by most of a bond. Other defects of the same atoms, such as swaps, weren't searched in full. Charge transition levels are thermodynamic, between the lowest shapes and spins found at each charge, and include the weakly screened energy of charging a sheet in vacuum. Of the band gaps, only the screened hybrid's and G₀W₀'s have that energy too, so a level just beyond another method's edge (a negative depth) can be inside a free sheet's gap. The screened hybrid's depths can be a few tenths of an eV too large, as its gap is mostly wider than G₀W₀'s and lacks spin–orbit coupling. A substrate or a dielectric would narrow the gap, and make donors and acceptors shallower. A carrier spreads over the cell if its mean weight on the outer half of the atoms is over 60% of that on all. A charge that is only such a carrier isn't counted, and a method that doesn't hold a charge has no value for its levels. A defect that is positive at mid-gap acts as a donor, and one that is negative as an acceptor, while a neutral one may still be a deep trap. There two charges are given where a level lies within 0.1 eV, and a neutral defect's spread carrier counts as given up. The screening length is 2π times the in-plane polarisability. One-electron levels are Kohn–Sham eigenvalues above that method's valence band, aligned by the far atoms with no charge correction. They're among the ten bands on either side of the last filled one, less those that spread over the cell. Without spin or spin–orbit coupling each holds two electrons. HSE06's solid reservoirs have r²SCAN+rVV10's cells, which are scaled to its own minimum unless they hold layers, chains or molecules. In a limit that is rich in one of the host's elements, the monolayer sets the other's, and no further compound is considered. A method in which the monolayer is unstable against its elements has no such limits. Heights count from the bent sheet, and nearest atoms are in Å from the defect's middle, with z along the normal. Moments are Hirshfeld's. A small v is a vacancy.", "notes": ["HSE06 suits metals poorly, so its formation energies that rest on metallic Pt are less sure, though the levels don't rest on that. In HSE06, r²SCAN+rVV10 and rev-vdW-DF2 that metal has a cohesion of about 4.9, 6.1 and 5.9 eV an atom.", "In HSE06 and r²SCAN+rVV10 neutral Pt_i is metastable, since the same atoms are lower as another defect, which is described at the end. No barrier between them was calculated, and no other neutral value is of that form.", "Pt_i(-1) has another spin within 0.05 eV in HSE06, so its spin is undecided.", "In HSE06 the level to the charge +2 lies well inside the valence band, and isn't listed.", "At the charge -2 the atoms ended in HSE06 as another defect than when neutral, or didn't settle, so the levels and the stable charges leave it out."], "host_values": {"lattice_constants_Å": {"HSE06": [3.525], "r²SCAN+rVV10": [3.524], "rev-vdW-DF2": [3.551]}, "bonds_in_HSE06_Å": {"Pt–S": [2.38]}, "band_gap_eV": {"HSE06": 2.69, "screened hybrid": 3.16, "r²SCAN+rVV10": 2.06, "rev-vdW-DF2": 1.76, "r²SCAN+rVV10 with spin–orbit coupling": 2.02, "G₀W₀ from r²SCAN, on HSE06's structure": 3.03}, "valence_band_from_the_vacuum_eV": {"HSE06": -7.02, "screened hybrid": -7.26, "r²SCAN+rVV10": -6.68, "rev-vdW-DF2": -6.56, "r²SCAN+rVV10 with spin–orbit coupling": -6.6}, "static_screening_length_in_r²SCAN+rVV10_Å": 37.1, "carriers_trapped_by_the_perfect_sheet": {"about": "In the same cells and methods, the sheet with no defect was searched for a pair of holes or of electrons that traps itself, from joined atoms and broken bonds, and in HSE06 for a single carrier, from a few distortions. A positive depth means that they are lower trapped than in the band, and a negative one that the state is metastable. No barrier to trapping was calculated, and none of this was checked against a measurement.", "states": [{"carriers": "an electron", "structure_in_HSE06": "No bond is made or broken. The largest moment is 0.37 μB, on Pt.", "transition": "(0/-1)", "below_the_conduction_band_eV": {"HSE06": -0.29, "screened hybrid": 0.0}}, {"carriers": "a hole", "structure_in_HSE06": "No bond is made or broken. The largest moment is 0.27 μB, on S.", "transition": "(+1/0)", "above_the_valence_band_eV": {"HSE06": -0.38}}]}, "formation_energy_eV_per_formula_unit": {"HSE06": -1.43, "r²SCAN+rVV10": -1.1, "rev-vdW-DF2": -0.99}}, "formation_energy_when_neutral_eV": {"caution": "Some of these results are doubtful; see the notes after them.", "from fcc Pt": {"HSE06": 2.81, "r²SCAN+rVV10": 2.9, "rev-vdW-DF2": 2.75}, "Pt-rich": {"HSE06": 2.81, "r²SCAN+rVV10": 2.9, "rev-vdW-DF2": 2.75}, "S-rich": {"HSE06": 4.24, "r²SCAN+rVV10": 4.0, "rev-vdW-DF2": 3.74}, "notes_on_the_results": {"caution": ["At the charge 0 the same atoms were 0.6 eV lower as another defect, in HSE06, which isn't counted."]}}, "energy_released_as_the_free_neutral_atom_joins_the_sheet_eV": {"HSE06": 2.05, "r²SCAN+rVV10": 3.2, "rev-vdW-DF2": 3.16}, "charge_with_the_Fermi_level_at_mid_gap": {"HSE06": "0", "screened hybrid": "0", "r²SCAN+rVV10": "0", "rev-vdW-DF2": "0"}, "charges_stable_within_the_gap": {"HSE06": [1, 0, -1], "screened hybrid": [1, 0, -1]}, "charge_transition_levels": [{"transition": "(+1/0)", "caution": "Some of these results are doubtful; see the notes after them.", "from_the_vacuum_eV": {"HSE06": -6.35, "screened hybrid": -6.31, "r²SCAN+rVV10": -6.26, "rev-vdW-DF2": -6.31, "r²SCAN+rVV10 with spin–orbit coupling": -6.21}, "above_the_valence_band_eV": {"HSE06": 0.67, "screened hybrid": 0.96, "r²SCAN+rVV10": 0.42, "rev-vdW-DF2": 0.25, "r²SCAN+rVV10 with spin–orbit coupling": 0.39}, "below_the_conduction_band_eV": {"HSE06": 2.02, "screened hybrid": 2.2, "r²SCAN+rVV10": 1.65, "rev-vdW-DF2": 1.51, "r²SCAN+rVV10 with spin–orbit coupling": 1.63}, "notes_on_the_results": {"caution": ["At the charge 0 the same atoms were 0.6 eV lower as another defect, in HSE06, which isn't counted."]}}, {"transition": "(0/-1)", "caution": "Some of these results are doubtful; see the notes after them.", "from_the_vacuum_eV": {"HSE06": -4.88, "screened hybrid": -4.97, "r²SCAN+rVV10": -4.91, "rev-vdW-DF2": -4.82, "r²SCAN+rVV10 with spin–orbit coupling": -4.97}, "above_the_valence_band_eV": {"HSE06": 2.14, "screened hybrid": 2.29, "r²SCAN+rVV10": 1.77, "rev-vdW-DF2": 1.75, "r²SCAN+rVV10 with spin–orbit coupling": 1.63}, "below_the_conduction_band_eV": {"HSE06": 0.55, "screened hybrid": 0.87, "r²SCAN+rVV10": 0.29, "rev-vdW-DF2": 0.02, "r²SCAN+rVV10 with spin–orbit coupling": 0.39}, "notes_on_the_results": {"caution": ["At the charge 0 the same atoms were 0.6 eV lower as another defect, in HSE06, which isn't counted. At the charge -1 the same atoms were 0.2 eV lower as another defect, in HSE06, which isn't counted."]}}], "agreement_of_the_methods": "HSE06, r²SCAN+rVV10 and rev-vdW-DF2 agree on the sign of the formation energy from the elements, and span 0.15 eV, or 5% of the largest. HSE06, screened hybrid, r²SCAN+rVV10 and rev-vdW-DF2 agree on its charge at mid-gap. From the vacuum, the 4 functionals' (+1/0) levels span 0.09 eV, or 3% of HSE06's gap. From the vacuum, the 4 functionals' (0/-1) levels span 0.15 eV, or 6% of HSE06's gap.", "states": [{"charge": 1, "method": "HSE06", "net_spin_μB": 1, "structure": "One Pt lies 1.27 Å along the normal and 0.30 Å sideways from a site of Pt, with 3 S at 2.26 (×2) and 2.28 Å and 1 Pt at 2.63 Å. From it, that site's other neighbours are 3 S at 3.10 and 3.70 (×2) Å. One Pt lies 1.28 Å along the normal and 0.30 Å sideways from a site of Pt, with 3 S at 2.26 (×2) and 2.28 Å and 1 Pt at 2.63 Å.", "largest_moments_μB": ["Pt 0.36", "Pt 0.36", "S 0.07", "S 0.07"], "Bader_charges_e": ["Pt +0.36", "Pt +0.36"], "one_electron_levels_in_the_gap_eV": {"HSE06": ["0.03: up, filled, 60% on S, 40% on Pt", "0.16: up, filled, 73% on S, 27% on Pt", "1.54: up, empty, 51% on S, 49% on Pt", "1.81: up, empty, 51% on S, 49% on Pt", "0.19: down, filled, 72% on S, 28% on Pt", "1.40: down, empty, 70% on Pt, 31% on S", "1.68: down, empty, 52% on S, 48% on Pt", "1.90: down, empty, 50% on Pt, 50% on S"], "r²SCAN+rVV10 with spin–orbit coupling": ["0.07: filled", "0.11: filled", "0.16: filled", "0.77: empty", "0.86: empty", "0.97: empty", "1.18: empty", "1.24: empty", "1.97 (×3): empty"]}, "charge_correction_eV": 0.82, "nearest_atoms": ["Pt -0.26 -0.15 -1.28", "Pt 0.26 0.15 1.28", "S -0.22 2.35 1.44", "S 1.93 -1.37 1.44", "S -1.93 1.37 -1.44", "S 0.22 -2.35 -1.44", "S 1.72 0.99 -1.32", "S -1.72 -0.99 1.32", "Pt 3.44 -0.08 0.04", "Pt -3.44 0.08 -0.04", "Pt -1.65 -3.02 -0.04", "Pt 1.65 3.02 0.04", "S 3.43 1.98 1.25", "S -3.43 -1.98 -1.25"], "next_states_found": [{"higher_by_eV": {"HSE06": 0.1}, "net_spin_μB": 1, "structure": "One Pt lies 1.31 Å along the normal and 0.29 Å sideways from a site of Pt, with 3 S at 2.24, 2.27 and 2.29 Å and 1 Pt at 2.64 Å. From it, that site's other neighbours are 3 S at 3.41, 3.48 and 3.73 Å. One Pt lies 1.31 Å along the normal and 0.30 Å sideways from a site of Pt, with 3 S at 2.24, 2.27 and 2.29 Å and 1 Pt at 2.64 Å. The sheet bends by 0.2 Å across the cell."}, {"higher_by_eV": {"HSE06": 0.31}, "net_spin_μB": 3, "structure": "One Pt lies 1.41 Å along the normal from a site of Pt, with 3 S at 2.28 and 2.30 (×2) Å and 1 Pt at 2.65 Å. From it, that site's other neighbours are 3 S at 3.40 and 3.67 (×2) Å. One Pt lies 1.22 Å along the normal and 0.29 Å sideways from a site of Pt, with 3 S at 2.26 (×2) and 2.28 Å and 1 Pt at 2.65 Å."}]}, {"charge": 0, "method": "HSE06", "net_spin_μB": 0, "structure": "One Pt lies 1.38 Å along the normal and 0.31 Å sideways from a site of Pt, with 3 S at 2.25 (×2) and 2.28 Å and 1 Pt at 2.85 Å. From it, that site's other neighbours are 3 S at 3.18 and 3.79 (×2) Å. One Pt lies 1.39 Å along the normal and 0.31 Å sideways from a site of Pt, with 3 S at 2.25 (×2) and 2.28 Å and 1 Pt at 2.85 Å.", "Bader_charges_e": ["Pt +0.28", "Pt +0.28"], "one_electron_levels_in_the_gap_eV": {"HSE06": ["0.12: filled, 69% on S, 31% on Pt", "0.19: filled, 62% on S, 38% on Pt", "0.48: filled, 66% on S, 34% on Pt", "0.73: filled, 65% on Pt, 35% on S", "1.98: empty, 50% on Pt, 50% on S", "2.26: empty, 50% on Pt, 50% on S"], "r²SCAN+rVV10 with spin–orbit coupling": ["0.02 (×2): filled", "0.28 (×2): filled", "0.39 (×2): filled", "0.80 (×2): filled", "1.22 (×2): empty", "1.55 (×2): empty"]}, "nearest_atoms": ["Pt -0.27 -0.15 -1.39", "Pt 0.27 0.15 1.39", "S 1.93 -1.36 1.46", "S -1.93 1.36 -1.46", "S -0.22 2.35 1.46", "S 0.22 -2.35 -1.46", "S 1.70 0.98 -1.33", "S -1.70 -0.98 1.33", "Pt 3.42 -0.08 0.05", "Pt -1.64 -3.00 -0.05", "Pt -3.42 0.08 -0.05", "Pt 1.64 3.01 0.04", "S 3.42 1.98 1.25", "S -3.42 -1.97 -1.25", "Pt -1.84 3.18 0.00", "Pt 1.84 -3.18 0.00"], "next_states_found": [{"higher_by_eV": {"HSE06": 0.19}, "net_spin_μB": 2, "structure": "One Pt lies 1.21 Å along the normal and 0.27 Å sideways from a site of Pt, with 3 S at 2.25 (×2) and 2.27 Å and 1 Pt at 2.65 Å. From it, that site's other neighbours are 3 S at 3.12 and 3.66 (×2) Å. One Pt lies 1.39 Å along the normal and 0.23 Å sideways from a site of Pt, with 3 S at 2.28 (×2) and 2.35 Å and 1 Pt at 2.65 Å."}, {"higher_by_eV": {"HSE06": 0.56}, "net_spin_μB": 4, "structure": "One Pt lies 1.28 Å along the normal from a site of Pt, with 3 S at 2.29 Å and 1 Pt at 2.64 Å. From it, that site's other neighbours are 3 S at 3.36 and 3.59 (×2) Å. One Pt lies 1.35 Å along the normal and 0.21 Å sideways from a site of Pt, with 3 S at 2.28 (×2) and 2.34 Å and 1 Pt at 2.64 Å."}]}, {"charge": -1, "method": "HSE06", "net_spin_μB": 3, "structure": "One Pt lies 1.30 Å along the normal and 0.21 Å sideways from a site of Pt, with 3 S at 2.27 (×2) and 2.33 Å and 1 Pt at 2.65 Å. From it, that site's other neighbours are 3 S at 3.23 and 3.67 (×2) Å. One Pt lies 1.30 Å along the normal and 0.21 Å sideways from a site of Pt, with 3 S at 2.27 (×2) and 2.33 Å and 1 Pt at 2.65 Å.", "largest_moments_μB": ["Pt 0.85", "Pt 0.85", "S 0.24", "S 0.24", "S 0.08", "S 0.08", "S 0.08"], "Bader_charges_e": ["Pt +0.24", "Pt +0.24"], "one_electron_levels_in_the_gap_eV": {"HSE06": ["0.17: up, filled, 66% on S, 34% on Pt", "0.32: up, filled, 60% on S, 40% on Pt", "0.47: up, filled, 51% on Pt, 48% on S", "0.77: up, filled, 60% on S, 40% on Pt", "0.93: up, filled, 55% on S, 45% on Pt", "1.34: up, filled, 54% on S, 46% on Pt", "0.02: down, filled, 75% on S, 25% on Pt", "0.14 (×2): down, filled, 67% on S, 33% on Pt", "0.31: down, filled, 60% on S, 40% on Pt", "0.46: down, filled, 58% on S, 42% on Pt", "0.89: down, filled, 59% on S, 41% on Pt", "2.31: down, empty, 75% on Pt, 25% on S", "2.41: down, empty, 52% on S, 48% on Pt", "2.55: down, empty, 50% on Pt, 50% on S"], "r²SCAN+rVV10 with spin–orbit coupling": ["0.08 (×2): filled", "0.15 (×2): filled", "0.46 (×2): filled", "0.51: filled", "0.67: filled", "0.77: filled", "0.87: filled", "1.20: filled", "1.51: empty", "1.58: empty", "1.79: empty"]}, "charge_correction_eV": 0.81, "nearest_atoms": ["Pt -0.18 -0.11 -1.31", "Pt 0.19 0.11 1.31", "S -0.13 2.35 1.41", "S 1.97 -1.29 1.41", "S 0.13 -2.35 -1.41", "S -1.97 1.29 -1.41", "S 1.83 1.06 -1.30", "S -1.83 -1.06 1.30", "Pt 3.49 -0.05 0.03", "Pt -3.49 0.05 -0.03", "Pt 1.70 3.05 0.03", "Pt -1.70 -3.05 -0.03", "Pt -1.82 3.16 0.00", "Pt 1.82 -3.15 0.00"], "next_states_found": [{"higher_by_eV": {"HSE06": 0.0}, "net_spin_μB": 1, "structure": "One Pt lies 1.45 Å along the normal and 0.25 Å sideways from a site of Pt, with 3 S at 2.25 (×2) and 2.29 Å and 1 Pt at 2.93 Å. From it, that site's other neighbours are 3 S at 3.30 and 3.80 (×2) Å. One Pt lies 1.44 Å along the normal and 0.25 Å sideways from a site of Pt, with 3 S at 2.25 (×2) and 2.29 Å and 1 Pt at 2.93 Å."}, {"higher_by_eV": {"HSE06": 0.06}, "net_spin_μB": 1, "structure": "One Pt lies 1.32 Å along the normal and 0.24 Å sideways from a site of Pt, with 3 S at 2.25 (×2) and 2.37 Å and 1 Pt at 2.68 Å. From it, that site's other neighbours are 3 S at 3.25 and 3.68 (×2) Å. One Pt lies 1.32 Å along the normal and 0.17 Å sideways from a site of Pt, with 3 S at 2.28 (×2) and 2.31 Å and 1 Pt at 2.68 Å."}]}], "lowest_neutral_shapes_of_the_search": [{"method": "r²SCAN+rVV10, roughly, in the small cell", "above_the_lowest_eV": 0.0, "net_spin_μB": 0, "structure": "One Pt lies 1.38 Å along the normal and 0.30 Å sideways from a site of Pt, with 3 S at 2.25 Å and 1 Pt at 2.81 Å. From it, that site's other neighbours are 3 S at 3.23, 3.74 and 3.80 Å. One Pt lies 1.38 Å along the normal and 0.30 Å sideways from a site of Pt, with 3 S at 2.25 Å and 1 Pt at 2.81 Å."}, {"method": "r²SCAN+rVV10, roughly, in the small cell", "above_the_lowest_eV": 1.06, "net_spin_μB": 0, "structure": "One Pt lies 1.30 Å along the normal and 0.70 Å sideways from a site of Pt, with 4 S at 2.25 (×2), 2.30 and 2.64 Å and 3 Pt at 2.92 and 3.23 (×2) Å. From it, that site's other neighbours are 2 S at 4.01 Å. One Pt lies 1.24 Å along the normal and 0.59 Å sideways from a site of Pt, with 4 S at 2.25 (×2), 2.31 and 2.48 Å and 1 Pt at 2.92 Å. The sheet bends by 0.2 Å across the cell."}], "the_same_neutral_atoms_as_another_defect": {"lower_by_eV": {"HSE06": 0.61, "r²SCAN+rVV10": 0.46}, "method": "HSE06", "net_spin_μB": 0, "structure": "One S lies 1.64 Å beyond the sheet's outer plane of atoms, with 1 S at 2.05 Å and 1 Pt at 2.37 Å. One Pt lies 0.31 Å outwards and 0.18 Å sideways from a site of S, with 1 S at 2.37 Å and 3 Pt at 2.52 and 2.60 (×2) Å."}, "run_times": ["r²SCAN+rVV10 single point in our DFT code (36 atoms): 13 s on 4 vCPUs (AMD EPYC).", "r²SCAN+rVV10 rough relaxations of the search, up to eight in turn, in our DFT code, 24 runs (37 atoms): 50 to 1,675 s each on 4 vCPUs (AMD EPYC, Intel Xeon).", "relaxations with a learned potential, and not DFT (37 atoms): 10 s on one shared H100.", "relaxations with the learned potential PET-MAD, and not DFT (37 atoms): 94 s on 16 vCPUs (AMD EPYC).", "r²SCAN+rVV10 single point in our DFT code, 7 runs (75 to 76 atoms): 23 to 145 s each on 16 vCPUs (AMD EPYC, Intel Xeon).", "r²SCAN+rVV10 relaxation in our DFT code, 16 runs (76 atoms): 61 to 333 s each on 16 vCPUs (AMD EPYC, Intel Xeon).", "HSE06 single point in our DFT code (75 atoms): 12 s on one H200.", "HSE06 relaxation in our DFT code, 20 runs (76 atoms): 10 to 30 s each on one H100.", "r²SCAN+rVV10 search for a lower electronic state in our DFT code, 9 runs (76 atoms): 260 to 553 s each on 16 vCPUs (AMD EPYC, Intel Xeon).", "HSE06 search for a lower electronic state in our DFT code, 8 runs (76 atoms): 21 to 38 s each on one H100.", "screened hybrid single point in our DFT code (75 atoms): 20 s on one H200.", "screened hybrid single point with a search for a lower electronic state in our DFT code, 5 runs (76 atoms): 33 to 79 s each on one H100.", "rev-vdW-DF2 single point in our DFT code (75 atoms): 12 s on 16 vCPUs (AMD EPYC).", "rev-vdW-DF2 relaxation with a search for a lower electronic state in our DFT code, 5 runs (76 atoms): 49 to 139 s each on 16 vCPUs (AMD EPYC, Intel Xeon).", "r²SCAN+rVV10 spin–orbit single point in our DFT code (75 atoms): 12 s on one H200.", "r²SCAN+rVV10 spin–orbit single point with a search for a lower electronic state in our DFT code, 5 runs (76 atoms): 14 to 24 s each on one H100."]}